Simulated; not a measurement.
{"formula": "C12H17PS3", "space_group": "P2_1", "property": "orbital make-up of the electronic states", "method": {"name": "r²SCAN+rVV10, with Löwdin's projections of the states", "program": "our DFT code", "known_error": "In our tests on 61 crystals, our DFT code and VASP agreed within 0.05 eV on a centre and 1 point on a share nine times in ten, but another choice of orbitals often changes a share by 10 to 60% of itself, and typically moves a centre by 0.1 eV, or by 0.3 for an early metal's d and 0.7 for a metal's p."}, "notes": ["Our DFT code projects the states on free atoms' orbitals, made orthogonal by Löwdin's method, and our own script averages over energy, so counts and shares are approximate.", "A shell's centre is the mean energy of the middle 80% of its filled states, over all its element's atoms, and its marks are the means around their 10% and 90% points. Its count includes its share of the bonds, so a formally empty shell has one too.", "Energies are from the valence-band top, and states are counted down to −12 eV, or −17 for C 2p, P 3p and S 3p. A shell may have gaps between its marks, so its centre is a mean and needn't be a level. Weight in a distant band can pull a mark far out, and the centre too.", "The shares of the highest filled and the lowest empty state are means over any states that are degenerate with them. Those within 0.3 eV can differ, since a flatter band nearby can outweigh that state.", "The rest of the states lies in shells that aren't named, such as most elements' outer s, or in no orbital, as between the atoms.", "The remaining notes are on the crystal's structure and ground state.", "In a crystal of molecules, the gap in r²SCAN+rVV10 was typically 35 to 45% narrower than by G₀W₀ in our tests."], "structure": {"cell": {"a": 6.549, "b": 7.129, "c": 14.478, "beta": 100.41}, "sites": [["C", "2a", 0.0132, 0, 0.4902], ["C", "2a", 0.0586, 0.033, 0.5861], ["C", "2a", 0.1417, 0.4514, 0.0581], ["C", "2a", 0.1618, 0.0344, 0.4346], ["C", "2a", 0.2116, 0.2634, 0.1034], ["C", "2a", 0.2549, 0.099, 0.6277], ["C", "2a", 0.2869, 0.9021, 0.8016], ["C", "2a", 0.3568, 0.1004, 0.4757], ["C", "2a", 0.3679, 0.7868, 0.116], ["C", "2a", 0.4037, 0.7432, 0.7639], ["C", "2a", 0.4048, 0.1314, 0.5721], ["C", "2a", 0.4348, 0.7283, 0.2178], ["H", "2a", 0.0588, 0.5083, 0.3709], ["H", "2a", 0.0408, 0.4197, 0.9912], ["H", "2a", 0.0512, 0.5328, 0.1005], ["H", "2a", 0.0732, 0.1747, 0.0966], ["H", "2a", 0.1384, 0.4465, 0.5414], ["H", "2a", 0.1247, 0.0092, 0.3596], ["H", "2a", 0.1207, 0.8683, 0.7854], ["H", "2a", 0.2204, 0.8608, 0.1096], ["H", "2a", 0.3263, 0.6269, 0.2383], ["H", "2a", 0.3462, 0.7247, 0.6886], ["H", "2a", 0.3213, 0.1935, 0.0662], ["H", "2a", 0.3296, 0.914, 0.8778], ["H", "2a", 0.369, 0.6131, 0.7979], ["H", "2a", 0.4317, 0.8539, 0.2614], ["H", "2a", 0.473, 0.1283, 0.4327], ["H", "2a", 0.4418, 0.682, 0.3972], ["H", "2a", 0.4812, 0.8824, 0.0947], ["P", "2a", 0.3031, 0.1368, 0.7533], ["S", "2a", 0.1015, 0.3065, 0.7957], ["S", "2a", 0.3172, 0.2622, 0.2286], ["S", "2a", 0.3418, 0.6038, 0.0276]], "relaxed_in": "r²SCAN+rVV10", "starting_structure": "a measured one from the Crystallography Open Database"}, "values": {"filled_shells": {"C 2p": {"electrons_per_atom": 3.2, "centre_eV": null, "lower_mark_eV": null, "upper_mark_eV": -1.9}, "H 1s": {"electrons_per_atom": 0.7, "centre_eV": -5.71, "lower_mark_eV": -10.0, "upper_mark_eV": -2.9}, "P 3p": {"electrons_per_atom": 2.7, "centre_eV": null, "lower_mark_eV": null, "upper_mark_eV": -3.0}, "S 3p": {"electrons_per_atom": 4.4, "centre_eV": -1.93, "lower_mark_eV": -7.0, "upper_mark_eV": -0.1}}, "shares_within_0.3_eV_of_the_valence_band_top_percent": {"S 3p": 82, "C 2p": 10, "H 1s": 5, "the rest": 3}, "shares_within_0.3_eV_of_the_conduction_band_bottom_percent": {"C 2p": 82, "S 3p": 4, "P 3p": 3, "H 1s": 1, "the rest": 9}, "shares_of_the_highest_filled_state_percent": {"S 3p": 84, "C 2p": 8, "H 1s": 5, "the rest": 3}, "shares_of_the_lowest_empty_state_percent": {"C 2p": 84, "S 3p": 4, "P 3p": 3, "H 1s": 1, "the rest": 9}}, "ground_state": {"method": "r²SCAN+rVV10", "program": "our DFT code", "energy_above_hull_meV_per_atom": 104, "magnetic_order": "none"}, "notes_on_the_results": {"notes": ["Part of C 2p lies far down, among the s bands, which pull its lower mark down to −10.9 eV, and can pull its centre too, which comes out at −5.47 eV, so neither is given as a value.", "Part of P 3p lies far down, among the s bands, which pull its lower mark down to −13.1 eV, and can pull its centre too, which comes out at −6.53 eV, so neither is given as a value."]}, "run_times": {"this_property": ["Our DFT code, r²SCAN+rVV10 single point with density of states (66 atoms, 48 k-points, 288-point k-mesh for the density of states): 3.0 min on 16 vCPUs (AMD EPYC)."]}}